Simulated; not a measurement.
{"formula": "Ca2ScPd3", "space_group": "P4/mmm", "property": "orbital make-up of the electronic states", "method": {"name": "r²SCAN, with Löwdin's projections of the states", "program": "our DFT code", "known_error": "In our tests on 61 crystals, our DFT code and VASP agreed within 0.05 eV on a centre and 1 point on a share nine times in ten, but another choice of orbitals often changes a share by 10 to 60% of itself, and typically moves a centre by 0.1 eV, or by 0.3 for an early metal's d and 0.7 for a metal's p."}, "notes": ["Our DFT code projects the states on free atoms' orbitals, made orthogonal by Löwdin's method, and our own script averages over energy, so counts and shares are approximate.", "A shell's centre is the mean energy of the middle 80% of its filled states, over all its element's atoms, and its marks are the means around their 10% and 90% points. Its count includes its share of the bonds, so a formally empty shell has one too.", "Energies are from the Fermi level, and states are counted down to −12 eV, or −17 for Sc 3d. A shell may have gaps between its marks, so its centre is a mean and needn't be a level. Weight in a distant band can pull a mark far out, and the centre too.", "Densities of states are of both spins, and are converged to about 5%, except beside narrow peaks and in dips. Those at the Fermi level are averaged over about 0.1 eV, so beside a steep edge they take in its tail.", "The rest of the states lies in shells that aren't named, such as most elements' outer s, or in no orbital, as between the atoms. Most metals' empty p shells aren't projected on, so their neighbours' counts and shares take in part of that weight.", "The empty d shell of Ca is projected on for the shares, and not for the counts.", "The d shells of Ca and Sc are wide enough to take in part of the neighbours' states, so their weight in the filled states and at the Fermi level can be too high."], "values": {"filled_shells": {"Sc 3d": {"electrons_per_atom": 1.7, "centre_eV": -2.47, "lower_mark_eV": -4.2, "upper_mark_eV": -0.3}, "Pd 4d": {"electrons_per_atom": 9.5, "centre_eV": -3.12, "lower_mark_eV": -4.0, "upper_mark_eV": -2.2}}, "states_at_the_fermi_level_per_eV_per_atom": 0.52, "mean_states_per_eV_per_atom_in_ranges_from_the_fermi_level": {"−1.5 to 0 eV": 0.39, "−0.3 to 0 eV": 0.43, "0 to 0.3 eV": 0.55, "0 to 1.5 eV": 0.67}, "shares_at_the_fermi_level_percent": {"Sc 3d": 28, "Ca 3d": 24, "Pd 4d": 13, "the rest": 35}, "states_at_the_fermi_level_per_eV_per_atom_of_its_element": {"Ca 3d": 0.37, "Sc 3d": 0.86, "Pd 4d": 0.14}}, "structure": {"cell": {"a": 3.39, "c": 10.596}, "sites": [["Ca", "2g", 0, 0, 0.3291], ["Sc", "1a", 0, 0, 0], ["Pd", "1d", 0.5, 0.5, 0.5], ["Pd", "2h", 0.5, 0.5, 0.1396]], "relaxed_in": "r²SCAN", "starting_structure": "a calculated one from the Alexandria database"}, "ground_state": {"method": "r²SCAN", "program": "our DFT code", "energy_above_hull_meV_per_atom": 9, "magnetic_order": "none"}, "notes_on_the_results": {"notes": ["Within 1.5 eV of the Fermi level the density of states, per eV and atom and averaged over about 0.1 eV, is highest (1.29) at the upper end of that range. Within 1.5 eV of the Fermi level it is lowest (0.29) at −0.45 eV."]}, "run_times": {"this_property": ["Our DFT code, r²SCAN single point with density of states, 2 runs (6 atoms, 484 k-points, 2,527-point k-mesh for the density of states): 37 to 40 s each on 4 vCPUs (AMD EPYC).", "Of these, the runs added for the analysis of the shells (methods run: r²SCAN) used 2.7 vCPU-minutes.", "Of these, the runs added for the analysis of the Fermi level (methods run: r²SCAN) used 2.5 vCPU-minutes.", "A calculation may also rest on runs that weren't added for it."]}}